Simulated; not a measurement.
{"formula": "YAlSe3", "space_group": "Ama2", "property": "refractive index and optical absorption", "method": {"name": "r²SCAN+rVV10 by independent particles, moved to HSE06's gap, without excitons, local fields, phonons or spin–orbit coupling", "program": "dft", "known_error": "In our tests on 54 crystals with direct gaps over 1.2 eV, it missed the refractive index measured below the gap by 3% on average, while Abbe numbers were about a quarter too high, and absorption near the edge was often only half the measured."}, "notes": ["Local fields would lower the index and the absorption most for light polarised perpendicular to its layers. In our tests on four layered semiconductors, that index less the one within the layers was 0.2 to 0.6 too high, so a large birefringence may be half the real one, and a small one many times too small or of the wrong sign.", "The onsets share the error of HSE06's gap. In our tests on 150 semiconductors to which it gave 1 to 4 eV, HSE06 missed the measured gap by 0.3 eV on average, and was up to about 1 eV too narrow in ionic ones.", "The remaining notes are on the crystal's structure and ground state.", "The gap in r²SCAN+rVV10 is typically 20 to 30% too narrow, by our tests."], "caution": "Some of these results are doubtful; see the notes after them.", "structure": {"cell": {"a": 4.005, "b": 21.856, "c": 6.589}, "sites": [["Y", "4b", 0.25, 0.1692, 0], ["Al", "4b", 0.25, 0.3805, 0.0677], ["Se", "4b", 0.25, 0.0718, 0.7078], ["Se", "4b", 0.25, 0.2807, 0.2311], ["Se", "4b", 0.25, 0.3914, 0.7138]], "relaxed_in": "r²SCAN+rVV10", "starting_structure": "a calculated one from the Alexandria database"}, "values": {"refractive_index_at_long_wavelengths": 2.34, "electronic_permittivity": 5.48, "refractive_index_at_589_nm": 2.49, "refractive_index_at_589_nm_by_polarisation": {"along a": 2.52, "along b": 2.42, "along c": 2.53}, "birefringence_at_long_wavelengths": 0.09, "birefringence_at_589_nm": 0.116, "abbe_number": null, "onset_of_direct_absorption_at_1_per_μm_eV": 2.95, "onset_above_band_gap_eV": 0.23, "onset_of_direct_absorption_at_10_per_μm_eV": 3.45, "direct_absorption_at_589_nm_per_μm": 0, "efficiency_of_an_ideal_solar_cell_0.5_μm_thick_by_direct_absorption_percent": 5.2}, "ground_state": {"method": "r²SCAN+rVV10", "program": "dft", "energy_above_hull_meV_per_atom": 35, "magnetic_order": "none"}, "notes_on_the_results": {"notes": ["Every transition is moved up by 0.45 eV, which makes the least direct gap 2.72 eV, as in HSE06. That is also its band gap.", "The transition across r²SCAN+rVV10's least direct gap, at Γ, is forbidden or nearly so: its Kane energy 2|p|²/m is under 0.01 eV. The first transition at that point whose mean Kane energy is 1 eV or more lies 0.53 eV higher.", "The polarisations' onsets lie close together: their spread, from where one reaches 1 per μm to where all do, is 0.06 eV.", "Up to 10 eV, the mean ε₂, smoothed by 0.1 eV, has peaks of 7.0 at 4.8 eV and 8.4 at 6.2 eV.", "The mean index rises by 0.1367 from 656 to 486 nm, for an Abbe number of 10.9, which doesn't count, since the crystal absorbs at or near those wavelengths.", "Sunlight (AM1.5G) offers 3.8 mA/cm² above the band gap of 2.72 eV, of which a film 500 nm thick on a mirror, with no reflection at its front, absorbs 2.3. With only the radiative loss of a perfect absorber with that gap, a film's efficiency would be 5.2%.", "Spin–orbit coupling, which is left out, narrows the least direct gap by 0.11 eV, and may move the onsets by as much.", "The remaining notes are on the crystal's structure and ground state.", "Another structure of this formula, one from Alexandria in space group Pm, lies 10 meV per atom below the crystal."]}, "run_times": {"this_property": ["HSE06 single point with band energies (10 atoms, 36 k-points, bands at 2 k-points): 20 s on 16 vCPUs (AMD EPYC).", "r²SCAN+rVV10 single point with independent-particle optics (10 atoms, 60 k-points, 124 bands, k·p interpolation between the k-points): 76 s on 4 vCPUs (AMD EPYC).", "r²SCAN+rVV10 single point with independent-particle optics (10 atoms, 60 k-points, 1 k-point for the optics, 29 empty bands): 40 s on 4 vCPUs (AMD EPYC).", "Together these used 13 vCPU-minutes."]}}